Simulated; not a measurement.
{"formula": "Zr5FePt2", "space_group": "Pbam", "property": "electric field gradients and quadrupole couplings", "method": {"name": "r²SCAN", "program": "dft", "known_error": "These runs use's own PAW data, which differ from the ground state's."}, "notes": ["The gradients are for atoms at rest. Vzz is the tensor's principal value of largest size. A coupling is the size of eQVzz/h, for the isotope's tabulated quadrupole moment Q (Stone, IAEA, INDC(NDS)-0833, 2021). A site's number counts its element's sites in the structure's order.", "Spin–orbit coupling is left out, which can move the gradients at and beside Pt. In our tests it moved some heavy elements' by next to nothing, and Bi's in Bi₂Se₃ by over half.", "We haven't compared a gradient at Pt with measurement, so the known error doesn't cover it.", "The remaining notes are on the crystal's structure and ground state.", "r²SCAN puts the magnetic metals Cr, Fe and Co too low in energy beside many of their compounds, so one that has been made can seem unstable, most of all where that element is among its competing phases."], "caution": "Some of these results are doubtful; see the notes after them.", "values": {"sites": {"Zr1": {"Vzz_1e21_V_per_m2": 12.0, "asymmetry": 0.15, "isotope": "91Zr", "quadrupole_coupling_size_MHz": 51.2, "highest_NQR_line_MHz": 15.3}, "Zr2": {"Vzz_1e21_V_per_m2": 9.8, "asymmetry": 0.28, "isotope": "91Zr", "quadrupole_coupling_size_MHz": 41.7, "highest_NQR_line_MHz": 12.3}, "Zr3": {"Vzz_1e21_V_per_m2": -3.4, "asymmetry": 0.12, "isotope": "91Zr", "quadrupole_coupling_size_MHz": 14.5, "highest_NQR_line_MHz": 4.32}, "Fe": {"Vzz_1e21_V_per_m2": 14.4, "asymmetry": 0.53}, "Pt": {"Vzz_1e21_V_per_m2": 21.7, "asymmetry": 0.23, "Vzz_axis": "towards a neighbouring Zr"}}}, "structure": {"cell": {"a": 7.293, "b": 10.25, "c": 4.231}, "sites": [["Zr", "2a", 0, 0, 0], ["Zr", "4g", 0.1441, 0.2999, 0], ["Zr", "4h", 0.1806, 0.5824, 0.5], ["Fe", "2c", 0, 0.5, 0], ["Pt", "4h", 0.064, 0.8368, 0.5]], "relaxed_in": "r²SCAN", "starting_structure": "a calculated one from the Alexandria database"}, "ground_state": {"method": "r²SCAN", "program": "dft", "energy_above_hull_meV_per_atom": 80, "magnetic_order": "none"}, "notes_on_the_results": {"notes": ["By Löwdin's projections in the DFT code, Pt's d orbitals hold 8.89 electrons, and dxy + dx²−y² − (dxz + dyz)/2 − dz² is 0.00, with z along the axis of Vzz. These counts move charge from anions to cations, so they compare only between sites with like neighbours, and to about 0.03 electron. A positive imbalance makes Vzz more positive, but uneven p orbitals, which aren't counted, often outweigh it.", "The gradient at Pt is what is left of large parts that cancel.", "At Zr1, Zr2, Zr3 and Fe, a coarser mesh of k-points may change the gradient by up to a quarter, or by 0.04 × 10²¹ V/m² where it is small."]}, "run_times": {"this_property": ["r²SCAN single point with electric field gradients (16 atoms, 600 k-points): 4.0 min on 4 vCPUs (Intel Xeon).", "r²SCAN single point with electric field gradients on a coarser k-mesh as a check (16 atoms, 288 k-points): 1.7 min on 4 vCPUs (Intel Xeon).", "r²SCAN single point (16 atoms, 288 k-points): 20 s on 16 vCPUs (AMD EPYC).", "Together these used 28 vCPU-minutes."]}}